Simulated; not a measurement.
{"subject": "Segregation of S to the coincidence interface of Rh(111) with Al-terminated α-Al2O3(0001)", "series": ["Guests at the coincidence interface of Rh(111) with Al-terminated α-Al2O3(0001), in which the guest changes", "S at the interfaces of Rh (fcc), in which the other material or the faces that meet changes"], "method": "Plane-wave PAW r²SCAN, at a cutoff of 540 eV, with no spin–orbit coupling, zero-point energy or entropy. The periodic cell has 164 sites and one guest for every 0.75 nm² of the interface, 9.3 Å from its images. Its size is fixed, and its second interface, whose atoms are held, is 15.2 Å away across the Rh. The learned potential PET-MAD proposed forms at the interface from 46 starts. r²SCAN relaxed 5 of those forms, mostly the likeliest to be lowest. The perfect crystal, in a cell of 108 sites, was searched likewise. The starts had the guest both on sites and in holes, and an atom that it replaces goes to the perfect crystal. A guest beside a vacancy wasn't tried, and a large one may lie lower there. Nor was it tried on the sites of the Al2O3 or inside that, where it may lie lower. Relaxations ran to 0.015 eV/Å, looser than the program's default, on 6 k-points with a Gaussian smearing of 0.25 eV. Each energy is a single point on 33 k-points, at a smearing of 0.15 eV, with a search for lower electronic states, extrapolated to no smearing. In those the program solves a few k-points and interpolates to the rest, which isn't its default, and the search's trials take a coarser mesh. The other cells' meshes are about as dense. The other methods are such single points on r²SCAN's lowest structures, scaled to their own volume of Rh: PBEsol (510 eV, lengths × 0.9943) and RPBE (510 eV, lengths × 1.0142). Neighbours are an element's atoms up to 1.25 times as far as its nearest. A segregation energy is a form's energy less that of the guest's lowest form in the perfect crystal, so a negative one means that the interface binds it. Whether the guest would dissolve or precipitate isn't tested.", "known_errors": "In our tests on 6 cases at interfaces, twice the area moved the lowest segregation energy by 0.04 eV on average (8% of the mean size, and at most 0.11 eV), and the change in the work of separation by 0.07 eV on average (8% of the mean size, and at most 0.18 eV). Harder searches on other potentials found a form over 0.05 eV lower, in the bulk or at the interface, in none of 20 random cases, and on the faces in 4 of 20. None of those tests had a compound wire or SiO2. ", "lab_check": "Too few measurements could be compared to pass or fail our segregation energies at interfaces. Against the only one, a loosely measured enthalpy at Al's interface with Al₂O₃, r²SCAN bound the guest too weakly, by 57% of the measured size.", "clean_interface": {"method": "r²SCAN", "surface_cells_of_wire_and_partner": [3, 1], "angle_between_their_shortest_lattice_vectors_deg": 30.0, "wire_strain_percent": 0, "partner_principal_strains_percent": [-2.2, -2.2], "wire_thickness_A": 15.2, "partner_thickness_A": 9.7, "wire_atoms_in_a_full_layer": 12, "wire_atoms_added_at_the_interface": 0, "wires_outer_layers": [{"atoms": 12, "spacing_from_the_partners_first_layer_A": 1.94}], "pairs_across_the_interface": {"Rh-Al": {"shortest_A": 2.54, "within_3.16_A": {"pairs_per_nm2": 16.0, "mean_A": 2.54}}, "Rh-O": {"shortest_A": 2.33, "within_2.5_A": {"pairs_per_nm2": 16.0, "mean_A": 2.33}}}, "work_of_separation_J_m2": 1.43, "work_of_parting_one_layer_within_the_wire_J_m2": 4.7, "found_by": "learned potentials' searches over translations and the number of the wire's atoms, with the lowest forms relaxed in r²SCAN. The orientation and termination were chosen, and the interface was kept sharp.", "works_between_the_materials": "They're of this form in a slab with the oxide's far face bare, since a second interface raises them."}, "doubts": ["Some of these results are doubtful; see the notes after them."], "in_the_perfect_crystal": [{"form": "in place of Rh", "r²SCAN": {"site_without_the_guest": {"neighbours": "12 Rh at a mean 2.69 Å", "Voronoi_volume_A3": 13.7}, "guest_off_that_site_A": 0.58, "guest_to_neighbours_A": {"Rh": [2.33, 2.33, 2.34, 2.34, 2.76, 2.76, 2.77, 2.77]}, "guest_Voronoi_volume_A3": 13.6, "largest_move_of_the_host_A": 0.03, "guest_Bader_charge_e": -0.33}}, {"form": "interstitial", "r²SCAN": {"nearest_site_of_the_clean_cell_A": 1.9, "guest_to_neighbours_A": {"Rh": [2.13, 2.13, 2.13, 2.13, 2.13, 2.13]}, "guest_Voronoi_volume_A3": 9.7, "largest_move_of_the_host_A": 0.23, "guest_Bader_charge_e": -0.2, "above_the_lowest_eV": 0.86}}], "at_the_interface": [{"form": "in place of Rh, 1.0 Å from the plane (the tightest site)", "such_places_per_nm2": 15.99, "r²SCAN": {"site_without_the_guest": {"neighbours": "1 O at a mean 2.33 Å, 1 Al at a mean 2.54 Å and 9 Rh at a mean 2.69 Å", "Voronoi_volume_A3": 13.5}, "guest_off_that_site_A": 0.5, "guest_to_neighbours_A": {"Rh": [2.31, 2.33, 2.35, 2.36, 2.66, 2.69, 2.69], "O": [2.83], "Al": [2.94, 3.56]}, "guest_Voronoi_volume_A3": 13.4, "largest_move_of_the_host_A": 0.11, "guest_Bader_charge_e": -0.37, "segregation_energy_eV": -1.15}}, {"form": "in place of Rh, 2.8 Å from the plane", "such_places_per_nm2": 5.33, "r²SCAN": {"site_without_the_guest": {"neighbours": "12 Rh at a mean 2.68 Å", "Voronoi_volume_A3": 13.5}, "guest_off_that_site_A": 0.61, "guest_to_neighbours_A": {"Rh": [2.28, 2.3, 2.32, 2.35, 2.67, 2.69, 2.76, 2.84]}, "guest_Voronoi_volume_A3": 13.3, "largest_move_of_the_host_A": 0.08, "guest_Bader_charge_e": -0.29, "segregation_energy_eV": -0.16}}, {"form": "in place of Rh, 2.7 Å from the plane (the roomiest site)", "such_places_per_nm2": 5.33, "r²SCAN": {"site_without_the_guest": {"neighbours": "12 Rh at a mean 2.70 Å", "Voronoi_volume_A3": 13.8}, "guest_off_that_site_A": 0.63, "guest_to_neighbours_A": {"Rh": [2.27, 2.27, 2.38, 2.38, 2.65, 2.77, 2.77]}, "guest_Voronoi_volume_A3": 13.6, "largest_move_of_the_host_A": 0.06, "guest_Bader_charge_e": -0.29, "segregation_energy_eV": -0.12}}, {"form": "in place of Rh, 2.9 Å from the plane", "such_places_per_nm2": 5.33, "r²SCAN": {"site_without_the_guest": {"neighbours": "12 Rh at a mean 2.68 Å", "Voronoi_volume_A3": 13.5}, "guest_off_that_site_A": 0.61, "guest_to_neighbours_A": {"Rh": [2.28, 2.3, 2.34, 2.36, 2.64, 2.68, 2.76]}, "guest_Voronoi_volume_A3": 13.3, "largest_move_of_the_host_A": 0.07, "guest_Bader_charge_e": -0.29, "segregation_energy_eV": -0.12}}, {"form": "interstitial, 2.0 Å from the plane", "such_places_per_nm2": 15.99, "r²SCAN": {"nearest_site_of_the_clean_cell_A": 1.83, "guest_to_neighbours_A": {"Rh": [2.12, 2.12, 2.13, 2.15, 2.15, 2.16]}, "guest_Voronoi_volume_A3": 9.7, "largest_move_of_the_host_A": 0.29, "guest_Bader_charge_e": -0.17, "segregation_energy_eV": 0.85}}], "lowest_form": {"segregation_energy_eV": {"r²SCAN": -1.15, "PBEsol": -1.26, "RPBE": -1.13}, "agreement": "The methods agree on the sign. In r²SCAN, PBEsol and RPBE the interface binds the guest. They span 0.13 eV, or 10% of the largest."}, "cohesion": {"method": "The cell is parted between its two materials by 13 Å of vacuum, with a dipole correction, and relaxed. The change in the work of separation is the guest's energy on the faces less that in its lowest form at the interface (Rice and Wang's measure), so a positive one strengthens it and a negative one embrittles it. This is ideal brittle parting, with no plasticity, and it matters only as far as the guest gathers there. r²SCAN relaxed 4 of the potential's forms on the faces. The two materials stay joined at the cell's second interface.", "lab_check": "This sort missed its lab check, of the sign of a guest's effect on adhesion. With the guest in the lowest form that counted on either face, r²SCAN (in some cases r²SCAN+rVV10) had the right sign in 12 of 13 cases where it lowers a measured adhesion, and in 6 of 11 where it raises one (3 of 11 before we found values on oxides' faces unsound, and stopped counting them). With the guest kept on the wire's face those were 9 of 13 and 9 of 11. Most of the measurements are loose, and a bare face can be far more reactive than a real one.", "doubts": ["Some of these results are doubtful; see the notes after them."], "with_the_guest_on_the_face_of_the_wire": {"form": "added, 1.7 Å beyond the outermost plane of the face of Rh", "r²SCAN": {"guest_to_neighbours_A": {"Rh": [2.25, 2.25, 2.25]}, "largest_move_of_the_host_A": 0.1, "guest_Bader_charge_e": -0.3, "change_in_work_function_eV": 0.06, "segregation_energy_eV": -3.52}, "change_in_work_of_separation_eV_per_guest": {"r²SCAN": -2.38, "PBEsol": -2.18, "RPBE": -2.18}, "at_this_coverage": {"r²SCAN": {"J_m2": -0.51, "percent_of_the_clean_work": -35.5}}, "agreement": "The methods agree on the sign. In r²SCAN, PBEsol and RPBE it lowers the work of this parting, which may not be the easiest. They span 0.20 eV, or 8% of the largest."}, "with_the_guest_on_the_face_of_the_other_material": "No value is given. In this cell a guest there can trade electrons with the wire, through the second interface, which it couldn't once they were parted. ", "notes_on_the_results": {"doubts": ["In r²SCAN, on the faces, the cell without the guest is magnetic, which may be an artefact."]}}, "structure": {"about": "The lowest form at the interface, relaxed in r²SCAN, in Å, from the guest outwards. The interface is normal to z.", "cell": [[8.062, 4.655, 0.0], [-8.062, 4.655, 0.0], [0.0, 0.0, 24.9]], "atoms": "S 0.00 0.00 0.00; Rh 0.97 1.00 -1.85; Rh -0.40 -1.36 -1.85; Rh 2.31 0.27 0.39; Rh 0.89 -2.16 0.39; Rh 0.84 2.49 0.39; Rh -1.75 0.99 -1.78; Rh -1.75 -2.01 0.39; O -0.31 0.10 2.81; Al -1.67 0.93 2.24; Rh -1.75 2.64 0.37; Rh -3.18 0.17 0.37; Rh 2.32 -1.36 -1.82; Al 2.31 -1.36 2.34; O 0.84 -2.16 2.70; O 2.34 0.31 2.71; O -1.69 -2.01 2.69; O 0.84 2.48 2.70; Rh -0.40 3.31 -1.82; Rh -3.09 -1.34 -1.80; Al 0.96 0.97 3.70; O -1.68 2.61 2.67; O -3.16 0.17 2.67; Rh 0.97 -0.57 -4.01; Al -0.38 -1.34 3.96; Rh 3.65 0.99 -1.84; Rh 0.95 -3.68 -1.82; Rh 3.71 -2.16 0.36; Rh -0.38 1.76 -4.00; Rh -1.73 -0.57 -4.00; Rh 2.30 3.31 -1.80; Rh 3.71 2.48 0.36; Al 2.30 3.29 2.31; Rh -4.42 0.98 -1.83; Rh 4.92 0.18 0.38; Al -3.06 -1.35 3.67; Rh 2.32 1.76 -4.02; Rh -0.38 -2.92 -4.02; O 0.98 -0.48 4.89; O 3.74 -2.22 2.69; Al -0.37 3.29 3.93; O -0.28 1.71 4.90; O 3.74 2.44 2.69; O -1.82 -0.63 4.89; Al 0.97 -3.68 3.68; Rh -3.08 1.76 -4.01; Rh 3.65 -0.57 -4.00; Rh 2.30 -2.90 -4.00; Al 3.65 0.97 3.94; Rh 4.99 -1.34 -1.82; O 4.88 0.16 2.69; O 2.23 1.71 4.86; O -0.29 -2.96 4.86; Rh 0.96 4.08 -4.00; Rh -5.78 0.28 0.38; Al -4.40 0.97 3.92; Rh -4.41 -0.57 -3.99; O -3.05 1.84 4.86; O 2.23 -2.95 4.86; Al -1.72 0.97 5.80; O 3.74 -0.64 4.86; Rh -0.38 0.20 -6.20; O -5.72 0.31 2.69; Al 5.01 -1.37 3.66; O -3.06 -2.81 4.85; Al 2.32 -1.36 5.80; Al 0.97 0.97 6.29; O -4.33 -0.63 4.85; Rh 2.31 0.20 -6.20; Rh 0.96 -2.13 -6.20; Rh 5.00 1.76 -4.00; Rh 6.33 0.99 -1.80; Rh 0.96 2.53 -6.20; Rh -1.73 -2.12 -6.20; Al 6.34 0.98 2.31; Rh -1.72 2.53 -6.20; Rh -3.07 0.20 -6.20; Al 2.31 3.30 5.80; O -0.48 0.23 7.08; Al -3.06 -1.35 6.28; Al 0.97 -3.68 6.28; O 1.05 -2.06 7.07; O 2.34 0.09 7.08; Rh 3.65 -2.13 -6.19; Rh 6.33 -0.57 -4.00; O -1.70 -2.24 7.07; O 1.06 2.60 7.08; Rh 3.65 2.53 -6.21; O -1.70 2.42 7.07; O -2.98 0.27 7.07; Rh 7.75 0.17 0.36; O 6.26 -0.62 4.85; Rh 4.99 0.20 -6.20; Al 5.00 -1.36 6.27; O 3.56 -2.09 7.07; O 7.77 0.11 2.70; Al -0.37 -1.35 8.13; O 3.56 2.56 7.07; Rh -5.75 0.20 -6.20; Rh 0.96 0.98 -8.39; Rh -0.38 -1.35 -8.41; O -7.09 -0.48 4.86; Al -1.72 0.97 8.38; Rh -1.72 0.98 -8.41; Al 6.34 0.97 5.80; O 5.08 0.27 7.06; Al -0.37 3.30 8.12; Al 2.31 -1.35 8.38; Rh 2.31 -1.35 -8.40; Al 3.66 0.98 8.12; Rh -3.07 -1.35 -8.39; Rh -0.38 3.31 -8.41; O -5.73 0.09 7.07; Rh 0.97 -3.68 -8.39; Rh 3.65 0.98 -8.41; Al -4.41 0.97 8.12; Al 2.31 3.30 8.38; O 0.93 -0.64 9.25; Rh 2.31 3.30 -8.41; O -1.64 -0.58 9.25; O -0.41 1.82 9.25; Rh -4.41 0.98 -8.41; O -0.41 -2.84 9.25; O 2.39 1.75 9.25; Rh 4.99 -1.35 -8.39; Rh 7.68 0.20 -6.21; O -3.10 1.69 9.25; Al 0.97 0.98 9.84; O 3.62 -0.51 9.25; O 2.39 -2.90 9.25; O 0.93 4.01 9.25; O -4.44 -0.51 9.25; O 7.58 0.23 7.07; Al -3.06 -1.35 9.84; Al 0.97 -3.68 9.84; Al 6.34 0.97 8.38; Rh 6.34 0.98 -8.41; O 4.96 1.69 9.25; Rh 0.97 -0.56 -10.58; Rh -0.37 1.74 -10.58; Rh -1.73 -0.58 -10.58; Rh 2.30 1.75 -10.58; Rh -0.37 -2.91 -10.58; Al 5.00 -1.35 9.84; Rh -3.06 1.76 -10.58; Rh 2.30 -2.91 -10.58; Rh 3.66 -0.58 -10.58; O 6.42 -0.58 9.25; Rh 0.97 4.09 -10.58; Rh -4.40 -0.58 -10.58; Rh 5.00 1.77 -10.58; Rh -0.38 0.19 12.16; Rh 6.33 -0.58 -10.58; Rh 0.97 -2.12 12.16; Rh 2.32 0.20 12.16; Rh 0.97 2.54 12.16; Rh -1.71 -2.13 12.16; Rh -1.71 2.52 12.16; Rh -3.06 0.21 12.16; Rh 3.65 -2.14 12.16; Rh 3.65 2.52 12.16; Rh 5.00 0.21 12.16; Rh -5.74 0.19 12.16; Rh 7.68 0.19 12.16"}, "notes_on_the_results": {"doubts": ["In r²SCAN, at the interface, the cell without the guest is magnetic, which may be an artefact."]}, "run_times": ["relaxations with the learned potential PET-MAD, which propose the guest's sites, 3 runs (108 to 164 atoms): 82 to 245 s each on 16 vCPUs (AMD EPYC, Intel Xeon).", "r²SCAN relaxation, 11 runs (108 to 165 atoms): 141 to 1,450 s each on 8 vCPUs (AMD EPYC, Intel Xeon).", "r²SCAN single point, with a search for lower electronic states, in the DFT code, 3 runs (108 to 164 atoms): 40 to 174 s each on one H100.", "r²SCAN single point, with a search for lower electronic states, in the DFT code, 2 runs (108 to 109 atoms): 493 to 541 s each on 16 vCPUs (AMD EPYC, Intel Xeon).", "PBEsol stresses of the perfect crystal, for its lattice, in the DFT code (1 atoms): 6 s on 16 vCPUs (AMD EPYC).", "PBEsol single point, with a search for lower electronic states, in the DFT code (108 atoms): 196 s on 16 vCPUs (AMD EPYC).", "PBEsol single point, with a search for lower electronic states, in the DFT code, 6 runs (108 to 165 atoms): 31 to 73 s each on one H200.", "RPBE stresses of the perfect crystal, for its lattice, in the DFT code (1 atoms): 5 s on 16 vCPUs (AMD EPYC).", "RPBE single point, with a search for lower electronic states, in the DFT code (108 atoms): 291 s on 16 vCPUs (Intel Xeon).", "RPBE single point, with a search for lower electronic states, in the DFT code, 3 runs (108 to 164 atoms): 22 to 61 s each on one H100.", "r²SCAN single point, with a search for lower electronic states, in the DFT code, 9 runs (164 to 165 atoms): 92 to 169 s each on one H200.", "RPBE single point, with a search for lower electronic states, in the DFT code, 4 runs (164 to 165 atoms): 35 to 85 s each on one H200.", "r²SCAN relaxation, 2 runs (164 atoms): 20 to 21 s each on one H200.", "r²SCAN relaxation, 4 runs (164 to 165 atoms): 542 to 616 s each on 16 vCPUs (AMD EPYC, Intel Xeon).", "PBEsol single point, with a search for lower electronic states, in the DFT code (164 atoms): 54 s on one H100."]}